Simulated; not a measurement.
{"formula": "Ba2LaF8", "space_group": "Immm", "property": "phonon spectrum", "method": {"name": "harmonic phonons by finite displacements in r²SCAN", "program": "Our DFT code for the forces and phonopy 4.13 for the interpolation, with our own scripts for the force constants and sums", "known_error": "In our tests of r²SCAN, 11 of 136 crystals with a measured structure had an imaginary mode, and in 7 crystals whose lowest mode was at 20i to 73i cm⁻¹, VASP's lay within 9 cm⁻¹ of it."}, "notes": ["The force constants are from frozen waves at 5 distinct wavevectors, on a superlattice that is at least 8 Å across.", "The electrons are smeared by 0.15 eV, which weakens any anomaly that comes from the Fermi surface.", "The zone's boundary is listed only where a wave doubles the cell.", "The k-points can move a metal's low modes far: in our tests a denser mesh raised one by half in one metal, and made a large imaginary one real in another.", "The spectrum is that of this magnetic state, and weak moments that the real metal lacks could hide an instability.", "The dispersion's lines are in the reciprocal axes of the conventional cell, and run from Γ up to the wave that doubles the primitive cell. A point with * is interpolated, which is least sure for the lowest branches, and can make a real mode imaginary. On a superlattice under 10 Å across, a low mode with * can be off by half or more, as one was in our test of HfVGe.", "A negative frequency is an imaginary one.", "Wavevectors q are in the reciprocal axes of the conventional cell.", "The remaining notes are on the crystal's structure and ground state.", "r²SCAN can give a metal moments that are too large, or that the real one lacks, and can choose the wrong order."], "caution": "Some of these results are doubtful; see the notes after them.", "values": {"has_imaginary_modes": true, "most_imaginary_frequency_cm-1": -79, "most_imaginary_at": "q = (0, 0, 1)", "highest_frequency_cm-1": 394, "optical_frequencies_at_gamma_cm-1": [49, 51, 65, 92, 98, 108, 112, 124, 136, 150, 156, 159, 167, 175, 177, 185, 194, 201, 206, 216, 244, 254, 256, 268, 270, 279, 283, 289, 320, 393], "frequencies_at_zone_boundary_cm-1": {"q = (0, 0, 1)": [-79, 31, 51, 62, 68, 71, 83, 88, 90, 96, 119, 140, 146, 148, 151, 166, 168, 179, 184, 187, 201, 204, 226, 233, 250, 257, 277, 280, 282, 290, 291, 328, 370], "q = (0, 1/2, 1/2)": [-37, 41, 59, 63, 80, 86, 86, 89, 116, 120, 121, 135, 136, 138, 154, 168, 175, 188, 191, 199, 200, 222, 224, 236, 245, 252, 268, 276, 285, 293, 321, 322, 361], "q = (1/2, 1/2, 0)": [45, 60, 73, 78, 82, 91, 92, 99, 103, 112, 117, 119, 134, 134, 154, 157, 161, 176, 183, 199, 202, 227, 233, 240, 253, 253, 265, 274, 294, 302, 311, 317, 384], "q = (1/2, 0, 1/2)": [48, 52, 78, 82, 86, 92, 94, 102, 114, 119, 122, 123, 128, 128, 138, 152, 153, 153, 168, 195, 208, 220, 241, 247, 257, 258, 271, 281, 282, 291, 300, 309, 394]}, "dispersion_cm-1": {"(ζ, 0, 0)": {"ζ = 0": [0, 0, 0, 49, 51, 65, 92, 98, 108, 112, 124, 136, 150, 156, 159, 167, 175, 177, 185, 194, 201, 206, 216, 244, 254, 256, 268, 270, 279, 283, 289, 320, 393], "ζ = 1/2*": [53, 64, 70, 75, 82, 86, 96, 107, 108, 121, 124, 125, 127, 136, 136, 150, 154, 155, 165, 199, 205, 212, 244, 251, 257, 260, 268, 270, 286, 292, 299, 314, 393], "ζ = 1": [-79, 31, 51, 62, 68, 71, 83, 88, 90, 96, 119, 140, 146, 148, 151, 166, 168, 179, 184, 187, 201, 204, 226, 233, 250, 257, 277, 280, 282, 290, 291, 328, 370]}, "(0, ζ, 0)": {"ζ = 0": [0, 0, 0, 49, 51, 65, 92, 98, 108, 112, 124, 136, 150, 156, 159, 167, 175, 177, 185, 194, 201, 206, 216, 244, 254, 256, 268, 270, 279, 283, 289, 320, 393], "ζ = 1/2*": [29, 38, 40, 63, 80, 81, 85, 95, 106, 121, 125, 131, 135, 144, 154, 166, 178, 188, 191, 197, 200, 223, 226, 231, 245, 252, 275, 276, 285, 293, 313, 328, 360], "ζ = 1": [-79, 31, 51, 62, 68, 71, 83, 88, 90, 96, 119, 140, 146, 148, 151, 166, 168, 179, 184, 187, 201, 204, 226, 233, 250, 257, 277, 280, 282, 290, 291, 328, 370]}, "(0, 0, ζ)": {"ζ = 0": [0, 0, 0, 49, 51, 65, 92, 98, 108, 112, 124, 136, 150, 156, 159, 167, 175, 177, 185, 194, 201, 206, 216, 244, 254, 256, 268, 270, 279, 283, 289, 320, 393], "ζ = 1/2*": [-53, 20, 37, 49, 52, 74, 89, 94, 104, 105, 115, 139, 149, 150, 156, 166, 167, 184, 186, 191, 197, 202, 223, 241, 254, 255, 276, 278, 279, 281, 290, 318, 385], "ζ = 1": [-79, 31, 51, 62, 68, 71, 83, 88, 90, 96, 119, 140, 146, 148, 151, 166, 168, 179, 184, 187, 201, 204, 226, 233, 250, 257, 277, 280, 282, 290, 291, 328, 370]}}, "density_of_states": {"bin_width_cm-1": 20, "percent_of_modes": [0, 2, 5, 7, 9, 7, 8, 9, 6, 7, 5, 5, 5, 9, 7, 4, 1, 0, 1, 2], "percent_imaginary": 1.0}, "mean_frequency_cm-1": null, "zero_point_energy_meV_per_atom": null, "vibrational_entropy_J_per_K_mol_atoms": null, "isochoric_heat_capacity_J_per_K_mol_atoms": null}, "structure": {"cell": {"a": 4.425, "b": 5.963, "c": 12.85}, "sites": [["Ba", "4i", 0, 0, 0.3222], ["La", "2a", 0, 0, 0], ["F", "4h", 0, 0.2744, 0.5], ["F", "4j", 0.5, 0, 0.1824], ["F", "8l", 0, 0.2586, 0.1396]], "relaxed_in": "r²SCAN", "starting_structure": "a calculated one from the Alexandria database"}, "ground_state": {"method": "r²SCAN", "program": "our DFT code", "energy_above_hull_meV_per_atom": 59, "magnetic_order": "ferromagnetic", "kind_of_order_is_decided_in_this_method": false}, "notes_on_the_results": {"notes": ["The imaginary modes weren't calculated again with more k-points, although too few can make one where the bands are steep.", "There are imaginary modes at 2 of the 5 wavevectors that were calculated. The lowest calculated mode is 79i cm⁻¹ at the zone-boundary point q = (0, 0, 1). It has 66% of its kinetic energy on F and 30% on La. F moves furthest. So in r²SCAN the crystal would distort at 0 K, but that functional can invent such a mode in a magnetic metal. In our test it gave a stable ferromagnet (hcp Co) a mode of about 250i cm⁻¹ in two codes, where PBEsol has a real one at 266 cm⁻¹.", "The sums over the modes don't count as values, since they need every mode to be real. With every imaginary mode, which is 1.0% of all, taken as a real one of the same size, the sums over the zone give a mean frequency of 178 cm⁻¹, a zero-point energy of 33.0 meV per atom, and at 298 K an entropy of 33.5 and a heat capacity of 23.2 J/(K·mol of atoms). The lowest gap in the spectrum runs from 329 to 356 cm⁻¹.", "It's calculated as a metal, without LO–TO splitting, so if the real crystal has a gap, the top of each band of modes may be too low.", "The forces are those of its calculated ferromagnetic order at 0 K.", "The remaining notes are on the crystal's structure and ground state.", "The crystal's relaxation began in space group C2/m with 11 atoms in the primitive cell, and ended within 0.03 Å of the higher symmetry of space group Immm.", "The magnetic order is undecided, since the lowest states are too close to rank with confidence.", "The ground state's Fermi level lies about 0.2 eV below a gap of about 6.6 eV, with 1 hole between them for every 11 atoms. The crystal's carriers and moments are those of holes in its anions' p bands. A functional without exact exchange spreads such holes too far, and so can a hybrid on the same symmetric structure. A real crystal would probably trap them, on single anions or in bonds between two, and not be a magnetic metal."]}, "run_times": {"this_property": ["Our DFT code, r²SCAN single point, 52 runs (spin-polarised): from 12 s (11 atoms, 384 k-points) to 98 s (22 atoms, 192 k-points) on 16 vCPUs, summing to 54 min.", "phonopy, phonon spectrum and thermal properties from given force constants (11 atoms): 3 s on 4 vCPUs (Intel Xeon).", "phonopy, phonon density of states from given force constants (11 atoms): 2 s on 4 vCPUs (Intel Xeon).", "phonopy, phonon dispersion from given force constants (11 atoms): 1 s on 4 vCPUs (Intel Xeon).", "Together these used 15 vCPU-hours."]}}